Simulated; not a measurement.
{"formula": "CaAu2Ge2", "space_group": "I4/mmm", "property": "optical response and colour of a metal", "method": {"name": "r²SCAN", "program": "dft", "known_error": "In our tests on 21 metals, its reflectance near 633 nm missed the measured one by 4 percentage points in the median, but by 19 to 28 in copper, TiN and AuAl₂, and in an earlier test by 38 in VN."}, "notes": ["The spectrum is that of independent particles, without local fields or spin–orbit coupling. The free electrons' damping isn't calculated, but taken as 0.1 eV. The transitions between bands are smeared by 0.1 eV, and their lifetimes, which would smooth peaks and dips, are left out.", "r²SCAN puts the filled d bands of Au too high, so any transitions from them begin too low, in a true metal by some tenths of an eV.", "The lowest plasmon is taken as the first energy at which ε₁ rises through zero with an ε₂ under 2, or under 5 if that zero is sharp. The strongest peak of energy loss can lie far higher. Over 8 eV ε₁ often grazes zero, so the plasmon can be many eV wide, and another zero could have counted. Its energy hasn't been tested against measurement.", "The remaining notes are on the crystal's structure and ground state.", "A crystal with this formula and space group has been made, but this one began from another, predicted structure, and needn't have the same arrangement of atoms."], "structure": {"cell": {"a": 4.117, "c": 12.282}, "sites": [["Ca", "2a", 0, 0, 0], ["Au", "4e", 0, 0, 0.3904], ["Ge", "4d", 0, 0.5, 0.25]], "relaxed_in": "r²SCAN", "starting_structure": "a calculated one from the Alexandria database"}, "values": {"unscreened_plasma_energy_of_free_electrons_eV": 6.38, "least_unscreened_plasma_energy_over_polarisations_eV": 4.81, "polarisation_of_plasmon_and_onset": "across c", "lowest_plasmon_eV": 13.34, "interband_onset_eV": null, "reflectance_percent": {"450 nm": 43, "550 nm": 54, "633 nm": 63, "650 nm": 63}, "permittivity_at_633_nm": {"ε1": -5.2, "ε2": 6.2}, "dip_in_reflectance": {"wavelength_nm": 400, "reflectance_percent": 42}, "interband_ε2": {"0.5 eV": 48, "0.75 eV": 32, "1 eV": 21, "1.25 eV": 14, "1.5 eV": 10, "2 eV": 5.5, "3 eV": 12, "5 eV": 6.0}, "plasmonic_quality_−ε1/ε2_at_633_nm": 0.84, "colour_CIELAB": {"L*": 79, "a*": 4, "b*": 12, "C*": 13}, "sunlight_absorbed_by_an_opaque_piece_percent": 34, "daylight_through_a_10_nm_film_percent": 41, "width_of_hyperbolic_range_eV": 0.44, "absorption_of_a_small_sphere_in_water_um2_per_um3": {"400 to 700 nm": 23, "700 to 1350 nm": 6.0}, "mean_interband_ε2_from_800_to_2500_nm": 23}, "ground_state": {"method": "r²SCAN", "program": "dft", "energy_above_hull_meV_per_atom": 132, "magnetic_order": "none"}, "notes_on_the_results": {"notes": ["A reflectance is a flat surface's at normal incidence, and the colour is that of its mirror reflection in daylight. They and ε are means over polarisations. The film is free-standing, and the sunlight is AM1.5G. The sphere is far smaller than the wavelength, and a value for a range is a mean over photon energy. The dip is the lowest clear local minimum from 390 to 750 nm, and its place is only rough.", "The crystal is so anisotropic that the film is calculated from the whole tensor of ε, and not from its mean. The film's value is the daylight that passes through flat grains which are much wider than the wavelength, averaged over all their orientations, for unpolarised light that falls face on. A single crystal 10 nm thick would pass 38 to 51%, depending on its orientation. A film whose grains are far smaller than its thickness would pass 41%, by Bruggeman's effective medium. We haven't tested either model of the grains against a measured film, and grains of a size between them can give a value outside both.", "The free electrons' plasma energy is 6.38 eV (7.0 across c and 4.8 along c). The plasmon is given for light polarised across c, where the crystal conducts best. That polarisation's ε₁ first rises through zero at 2.93 eV, but with an ε₂ of 7.4 that is too damped to count as a plasmon. The lowest zero that is sharp, or has little loss, is the plasmon at 13.34 eV.", "Up to 8 eV, the mean ε₂ of the transitions between bands has a local peak of 14 at 3.2 eV. For light polarised across c, the ε₂ of the transitions between bands is already over 1 at 0.3 eV, the lowest energy that is looked at, so no onset is given. A clear window, in which it stays under 1 just above the plasmon, is looked for only where the plasmon lies under 5 eV.", "At 633 nm, by axis, ε is −12 + 6.2i across c and 8.7 + 6.3i along c. Depending on the polarisation, it reflects 79% across c and 31% along c, a contrast of 48 points.", "Between 0.5 and 5 eV, a small sphere of it in water absorbs with its most prominent peak at 2.38 eV, where its cross-section for each volume is 31 μm² per μm³ and ε is −3.8 + 6.0i for the polarisation that absorbs most. By 5 eV that cross-section has risen further, to 82. The sphere's plasmon needs ε₁ near −3.5 and a small ε₂.", "From 1.81 eV to 2.25 eV the crystal is hyperbolic: ε₁ is negative for one polarisation and positive for another, and in both larger in size than ε₂. The loss matters least at 2.08 eV, where ε is −9.1 + 5.4i across c and 11 + 7.2i along c. Its lower end is set by the positive ε₁, and just beyond it ε is 5.7 + 5.9i along c. Its upper end is set by the negative ε₁, and just beyond it ε is −5.4 + 5.5i across c.", "The remaining notes are on the crystal's structure and ground state.", "Another structure of this formula, a measured one (COD 7209401) in space group I4/mmm too but with its atoms arranged differently, lies 92 meV per atom below the crystal."]}, "run_times": {"this_property": ["r²SCAN single point with independent-particle optics (5 atoms, 576 k-points, 75 bands, k·p interpolation between the k-points): 36 s on 4 vCPUs (Intel Xeon)."]}}